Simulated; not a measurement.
{"formula": "Li2HPO3·H2O", "space_group": "P2_1/c", "property": "point defect", "of": {"defect": "H vacancy", "site": ["H", "4e", 0.0755, 0.7358, 0.2511]}, "method": {"name": "r²SCAN+rVV10 supercell at one k-point, searched from several starting structures in PBEsol, corrected for its size, and set against HSE06's band edges", "program": "VASP 6.6.1, with our DFT code for the band edges and the permittivity, and pydefect 0.10.1 for the correction"}, "notes": ["The remaining notes are on the crystal's structure and ground state.", "The gap in r²SCAN+rVV10 is typically 20 to 30% too narrow, by our tests."], "caution": "Some of these results are doubtful; see the notes after them.", "values": {"host_band_gap_eV": 7.91, "stable_charges": [1, 0, -1], "transition_levels": [{"charges": "+1/0", "above_valence_band_eV": 1.0, "below_conduction_band_eV": 6.91}, {"charges": "0/-1", "above_valence_band_eV": 2.25, "below_conduction_band_eV": 5.67}], "formation_energy_with_fermi_level_at_valence_band_top_eV": {"+1": 2.27, "0": 3.27, "-1": 5.52}, "formation_energy_with_fermi_level_in_mid_gap_eV": 1.56, "growth_for_these_energies": {"chemical_potentials_from_elements_at_0_K_eV": {"H": 0.0}, "in_equilibrium_with": ["the phases into which the crystal would decompose, in its place"]}, "unpaired_electrons": {"+1": 0, "0": 1, "-1": 0}, "capture_of_a_carrier": {"charge_before": 0, "captures": "electron", "zero_phonon_line_eV": 5.67, "relaxation_energy_eV": 2.16, "mean_phonon_energy_meV": null, "huang_rhys_factor": null, "classical_barrier_to_nonradiative_capture_eV": null, "emission_peak_if_radiative_eV": 3.5, "emission_width_at_300_K_eV": 1.02}}, "structure": {"cell": {"a": 4.985, "b": 8.975, "c": 16.646, "beta": 93.41}, "sites": [["Li", "4e", 0.1771, 0.1478, 0.0468], ["Li", "4e", 0.1887, 0.6796, 0.6114], ["Li", "4e", 0.3047, 0.6686, 0.9461], ["Li", "4e", 0.3069, 0.1569, 0.4399], ["H", "4e", 0.0755, 0.7358, 0.2511], ["H", "4e", 0.2271, 0.0111, 0.8078], ["H", "4e", 0.2271, 0.0632, 0.288], ["H", "4e", 0.3062, 0.0225, 0.6818], ["H", "4e", 0.2884, 0.0802, 0.1984], ["H", "4e", 0.3886, 0.7341, 0.2426], ["P", "4e", 0.2002, 0.0113, 0.602], ["P", "4e", 0.3023, 0.0019, 0.8905], ["O", "4e", 0.1054, 0.5066, 0.8952], ["O", "4e", 0.18, 0.6394, 0.4222], ["O", "4e", 0.185, 0.1425, 0.9276], ["O", "4e", 0.2238, 0.7112, 0.7281], ["O", "4e", 0.2623, 0.1378, 0.2473], ["O", "4e", 0.3021, 0.1481, 0.5581], ["O", "4e", 0.3106, 0.6331, 0.0671], ["O", "4e", 0.3907, 0.0002, 0.1028]], "relaxed_in": "r²SCAN+rVV10", "starting_structure": "a calculated one from the Materials Project"}, "ground_state": {"method": "r²SCAN+rVV10", "program": "our DFT code", "energy_above_hull_meV_per_atom": 18, "magnetic_order": "none"}, "notes_on_the_results": {"notes": ["Charges from +1 to −1 were calculated, in a supercell of 160 atoms whose images lie 10.0 Å apart. There, at one mean-value k-point, away from Γ, VASP relaxed eight defect structures with PBEsol, and then, with r²SCAN+rVV10, the best at each charge that the defect held. A relaxation stops, often at its first step in the second functional, once it is predicted to gain under 4 meV more in the first or 8 meV in the second, and that gain is counted. One that runs out of steps may have up to 50 meV left. The size correction (after Kumagai and Oba) uses a static permittivity of 4.0 to 5.9 by axis. Of three sites it is on the one that is lowest at a charge of −1, by 0.01 and 0.44 eV in PBEsol. Its other charges were started only there, and on another site its levels may differ. Of the six sites that H has, only three were calculated.", "Aligned by the mean electrostatic potential, HSE06's valence-band top lies 0.72 eV below r²SCAN+rVV10's, and its conduction-band bottom 0.39 eV above r²SCAN+rVV10's, whose gap is 6.81 eV with the supercell's settings. Unless it is said below, a deep level stays put while those edges move, so its depth changes by that edge's shift.", "At a charge of −1, one H atom nearby moves 1.3 Å, to lie between two empty sites, and then has 1 O at 1.02 Å. At a charge of 0, with one unpaired electron and 83% of the atoms' spin on one O, its nearest O (at first 0.98 Å away) moves about 0.55 Å outwards. At a charge of +1, one O atom nearby moves 1.1 Å away from the site, and then has 1 H at 1.04 Å.", "By these energies the crystal can't form from H₂ and O₂ at 1000 K and 1 bar (−0.71 eV for H and −1.10 eV for O), so, of the growths that its competing phases allow, the one that needs the least of those gases is taken, whether or not it is the best. These energies put the crystal 17 meV per atom above its competing phases of other formulas, which is within the functional's error, so it is taken as level with them, which narrows the chemical potentials' range or fixes them.", "At a charge of 0 the defect can capture an electron from the conduction-band bottom, which frees 5.67 eV. The atoms then rearrange, by 5.5 amu^½ Å in mass-weighted distance, and give 2.16 eV to phonons, so the emission peaks at 3.50 eV. Of that relaxation, 0.36 eV is the correction for the cell's size, mostly for the ions' polarisation beyond it. The motion and its forces are only those within the cell. An atom moves by 1.5 Å or more, so that distance is too long if a like site lies nearer. By the forces that set off that motion, the phonons' mean energy is 79 meV, and so the Huang–Rhys factor is 27. That makes the band 0.97 eV wide at half its height in the cold, and 1.02 eV at 300 K. The two states' parabolas cross 1.4 eV up, which is the classical barrier to capture without light. Any error in HSE06's gap passes into these energies. One pair of parabolas doesn't describe so long a move, so the phonons' energy, the Huang–Rhys factor and the barrier can't be trusted. The electron is taken from its band's edge, though by this method it first traps itself in this crystal, by 1.30 eV, which would lower the zero-phonon line by as much. In our tests in GaN, this method's emission peaks were 0.15 to 0.9 eV too low.", "With the Fermi level less than 2.40 eV below the conduction-band bottom its energy is below zero, so it would form until it had pushed the Fermi level back.", "By this method, the last hole at a charge of +1 is bound hardly more deeply, if at all, than one that traps itself in the perfect crystal, which gains 1.37 eV with its self-interaction avoided. So it may belong or pass to the host, and that charge may not be stable. Only the nearest neighbours are listed, so longer bonds may be left out. HSE06 often makes so wide a gap too narrow, by a few tenths of an eV or, in the widest, by over 2 eV, so levels may lie further from one edge or both than is given, and one just inside the true gap may be missed. The edges' error also passes into the formation energies of charged states, and of those with a shallow or localised carrier."], "on_the_method": {"known_error": "This sort of defect wasn't checked systematically, but donors' levels deeper than 0.1 eV were 0.4 eV from measured ones on average, and anion vacancies' 0.6 eV; formation energies were 0.5 eV off for Schottky and Frenkel pairs, nearly all in halides, and a like calculation of neutral oxygen vacancies was 0.8 eV off."}}, "run_times": {"this_property": ["Our DFT code, r²SCAN single point, 2 runs (80 atoms): 9 s (16 k-points) and 26 s (60 k-points) on 16 vCPUs (AMD EPYC).", "Our DFT code, r²SCAN single point with band energies, 3 runs (80 atoms): from 11 s (16 k-points, bands at 5 k-points) to 33 s (16 k-points, bands at 44 k-points) on 16 vCPUs (AMD EPYC), summing to 57 s.", "Our DFT code, HSE06 single point with band energies (80 atoms, 8 k-points, bands at 2 k-points): 3.5 min on 32 vCPUs (AMD EPYC).", "Our DFT code, r²SCAN DFPT Γ-point phonons, permittivity and Born charges with their ground state (80 atoms, 16 k-points, further k-points of its own for the field's response): 4.7 min on 16 vCPUs (AMD EPYC).", "pydefect, finite-size charge corrections, 9 runs: 2 to 4 s each on 4 vCPUs (AMD EPYC), summing to 25 s.", "Its runs, timed or not, include those on the perfect crystal, and any on an element, but not those behind its hull of competing phases."]}}